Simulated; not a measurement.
{"formula": "Na2PtCl6", "space_group": "P2_1/c", "property": "electric field gradients and quadrupole couplings", "method": {"name": "r²SCAN", "program": "dft", "known_error": "In our tests on 74 crystals, 83 quadrupole couplings of various elements lay typically 10% from the measured ones, and within 25% four times in five, though small ones can be far off."}, "notes": ["The gradients are for atoms at rest. Vzz is the tensor's principal value of largest size. A coupling is the size of eQVzz/h, for the isotope's tabulated quadrupole moment Q (Stone, IAEA, INDC(NDS)-0833, 2021). A site's number counts its element's sites in the structure's order.", "Spin–orbit coupling is left out, which can move the gradients at and beside Pt. In our tests it moved some heavy elements' by next to nothing, and Bi's in Bi₂Se₃ by over half.", "The remaining notes are on the crystal's structure and ground state.", "In our tests on compounds of Rh, Ir, Pd, Pt or Au with oxygen or a halogen, the gap in r²SCAN was typically 30 to 50% narrower than HSE06's, which may itself be too wide."], "caution": "Some of these results are doubtful; see the notes after them.", "structure": {"cell": {"a": 6.531, "b": 6.848, "c": 11.341, "beta": 123.78}, "sites": [["Na", "4e", 0.2894, 0.0877, 0.7598], ["Pt", "2a", 0, 0, 0], ["Cl", "4e", 0.1242, 0.0244, 0.2363], ["Cl", "4e", 0.2291, 0.7132, 0.0525], ["Cl", "4e", 0.3422, 0.1848, 0.0534]], "relaxed_in": "r²SCAN", "starting_structure": "a calculated one from the Alexandria database"}, "values": {"sites": {"Na": {"Vzz_1e21_V_per_m2": 0.35, "asymmetry": 0.76, "isotope": "23Na", "quadrupole_coupling_size_MHz": 0.877, "highest_NQR_line_MHz": 0.479}, "Pt": {"Vzz_1e21_V_per_m2": null}, "Cl1": {"Vzz_1e21_V_per_m2": 26.8, "asymmetry": 0.12, "Vzz_axis": "towards a neighbouring Pt", "isotope": "35Cl", "quadrupole_coupling_size_MHz": 52.9, "highest_NQR_line_MHz": 26.5}, "Cl2": {"Vzz_1e21_V_per_m2": 27.1, "asymmetry": 0.06, "Vzz_axis": "towards a neighbouring Pt", "isotope": "35Cl", "quadrupole_coupling_size_MHz": 53.6, "highest_NQR_line_MHz": 26.8}, "Cl3": {"Vzz_1e21_V_per_m2": 26.2, "asymmetry": 0.04, "Vzz_axis": "towards a neighbouring Pt", "isotope": "35Cl", "quadrupole_coupling_size_MHz": 51.8, "highest_NQR_line_MHz": 25.9}}}, "ground_state": {"method": "r²SCAN", "program": "dft", "energy_above_hull_meV_per_atom": 0, "magnetic_order": "none"}, "notes_on_the_results": {"notes": ["In 10²¹ V/m², Vzz comes out as −1.07 (asymmetry 1.00) at Pt. That isn't given as a value, since it's what is left of large parts that cancel, on which our codes have disagreed.", "By Löwdin's projections, Cl1's p orbital along the axis of Vzz holds 1.52 electrons, and the two across it 1.96 each on average; Cl2's p orbital along the axis of Vzz holds 1.52 electrons, and the two across it 1.96 each on average; Cl3's p orbital along the axis of Vzz holds 1.52 electrons, and the two across it 1.96 each on average. These counts move charge from anions to cations, so they compare only between sites with like neighbours, and to about 0.03 electron. In our tests such counts followed large changes of a gradient, but not always those of about 10%.", "Where the asymmetry is near 1, Vzz's sign and axis say little."]}, "run_times": {"this_property": ["r²SCAN single point with electric field gradients (18 atoms, 96 k-points): 13 s on 16 vCPUs (Intel Xeon).", "r²SCAN single point (18 atoms, 96 k-points): 15 s on 16 vCPUs (Intel Xeon).", "Together these used 7.5 vCPU-minutes."]}}